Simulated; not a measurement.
{"formula": "Ti2NbCu2Zn2", "space_group": "C2/m", "property": "altermagnetism and spin splitting", "method": {"name": "r²SCAN", "program": "dft", "known_error": "Its classing of a given order agreed with a second analysis for all 137 antiferromagnets in our tests, so it is as sure as the calculated order and structure."}, "notes": ["The remaining notes are on the crystal's structure and ground state.", "r²SCAN can give a metal moments that are too large, or that the real one lacks, and can choose the wrong order."], "values": {"is_altermagnet": false, "largest_spin_moment_within_a_sphere_μB": 0.64}, "structure": {"cell": {"a": 8.948, "b": 4.087, "c": 5.576, "beta": 92.47}, "sites": [["Ti", "4i", 0.4056, 0, 0.2874], ["Nb", "2a", 0, 0, 0], ["Cu", "4i", 0.131, 0, 0.4387], ["Zn", "4i", 0.2973, 0, 0.8209]], "relaxed_in": "r²SCAN", "starting_structure": "a calculated one from the Alexandria database"}, "ground_state": {"method": "r²SCAN", "program": "dft", "energy_above_hull_meV_per_atom": 77, "magnetic_order": "antiferromagnetic"}, "notes_on_the_results": {"notes": ["In the calculated order, spins are parallel out to 2.85 Å, and opposed in all of the Ti–Ti pairs at 3.69 Å and in none at 4.09 Å. The real crystal's pattern can be another.", "It isn't an altermagnet, since a translation takes one spin's atoms to the other's, which makes the two spins' bands the same at every k-point. None of the orders that were searched is one."]}}